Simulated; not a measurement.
{"formula": "Mg3MnSe4", "space_group": "Pmn2_1", "property": "relaxed structure and formation energy", "method": {"name": "r²SCAN+rVV10", "program": "dft", "known_error": "On compounds with a large volume per atom in our tests, it missed measured formation enthalpies by 0.06 eV per atom and volumes by 1.7% on average. Its competing phases and elements may have used any of our builds. Put on one zero, their energies agreed within 0.13 meV per atom in nine of ten, but about one magnetic run in fifty ended in another state."}, "notes": ["A learned potential took the relaxation's first steps, and DFT finished it. No distortion of lower symmetry was looked for, except any that an order of spins or orbitals brings, so the crystal may be unstable against one.", "The hull is built from a list of measured and predicted phases of these elements, in the same method. Most of those were relaxed by a learned potential and then loosely by DFT, which in a few left the potential's cell as it was.", "In our tests the cohesive energies of 22 transition metals missed by 0.4 eV per atom on average, and a compound carries its elements' errors in proportion.", "A label such as Mg1 counts that element's sites, in the structure's order.", "The formation energy is relative to hcp Mg, antiferromagnetic δ-Mn (lower in r²SCAN+rVV10 than its usual form) and trigonal Se.", "Our list of phases has no other structure of this formula, so none was compared.", "Its gap is called direct or indirect in the zone of the magnetic cell, which is twice as large as the crystal's primitive cell and folds its bands.", "Without a U, the gap in r²SCAN+rVV10 of a compound with moments on an open d shell can be several times too narrow.", "r²SCAN+rVV10 can choose the wrong magnetic order, or give one to a crystal that really has none."], "values": {"formation_energy_eV_per_atom": -1.308, "energy_above_hull_meV_per_atom": 29, "cohesive_energy_eV_per_atom": 3.77, "band_gap_eV": 2.86, "gap_is_direct": true, "least_direct_gap_eV": 2.86, "density_g_per_cm3": 3.57, "volume_Å3_per_atom": 25.81, "magnetic_order": "antiferromagnetic", "kind_of_order_is_decided_in_this_method": true, "net_moment_μB_per_formula_unit": 0.0, "dimensions_of_bonding": 3, "is_polar": true, "nearest_neighbours_Å": {"Mn–Se": 2.54, "Mg–Se": 2.56}, "neighbours": {"Mg1": "4 Se (1 at 2.56 and 3 at 2.57 Å) [MgSe₄ tetrahedron]", "Mg2": "4 Se (2 at 2.56 and 2 at 2.57 Å) [MgSe₄ tetrahedron]", "Mn": "4 Se at 2.54 Å [MnSe₄ tetrahedron]", "Se1": "1 Mn at 2.54 Å and 3 Mg (2 at 2.56 and 1 at 2.57 Å)", "Se2": "1 Mn at 2.54 Å and 3 Mg at 2.56 Å", "Se3": "1 Mn at 2.54 Å and 3 Mg at 2.57 Å"}, "lowest_mixture_of_other_formulas": [{"formula": "MgSe", "space_group": "Fm-3m", "share_of_atoms": 0.75, "formation_energy_eV_per_atom": -1.473, "structure_is_from": "the Materials Project"}, {"formula": "MnSe", "space_group": "P6_3/mmc", "share_of_atoms": 0.25, "formation_energy_eV_per_atom": -0.93, "structure_is_from": "the Materials Project"}], "energy_above_that_mixture_meV_per_atom": 29}, "structure": {"cell": {"a": 8.386, "b": 7.261, "c": 6.782}, "sites": [["Mg", "2a", 0, 0.1652, 0], ["Mg", "4b", 0.2504, 0.6671, -0.0004], ["Mn", "2a", 0, 0.8327, 0.4993], ["Se", "2a", 0, 0.1633, 0.6207], ["Se", "2a", 0, 0.8322, 0.1249], ["Se", "4b", 0.2483, 0.6678, 0.6204]], "relaxed_in": "r²SCAN+rVV10", "before_relaxation": {"source": "a guess, made by putting other elements into another crystal's structure, and relaxing or resizing it with learned potentials", "space_group": "Pmn2_1", "cell": {"a": 8.417, "b": 7.287, "c": 6.814}, "sites": [["Mg", "2a", 0, 0.1659, 0], ["Mg", "4b", 0.2498, 0.6668, 0.0007], ["Mn", "2a", 0, 0.8329, 0.5011], ["Se", "2a", 0, 0.164, 0.6212], ["Se", "2a", 0, 0.8331, 0.1265], ["Se", "4b", 0.2483, 0.668, 0.6215]]}}, "notes_on_the_results": {"notes": ["Through its 4 Se, each Mg shares corners with 8 Mg (Mg–Se–Mg 108 to 110°) and 4 Mn. Through its 4 Se, Mn shares corners with 12 Mg.", "The relaxed crystal is itself among the listed phases, one built by analogy with a form of Cd₃MnSe₄."]}, "run_times": {"relaxation_and_ground_state": ["The learned potential PET-OMat, first guess at the structure, which DFT may not use (16 atoms): 7 s on 4 vCPUs (Intel Xeon).", "r²SCAN+rVV10 single point, 4 runs (16 atoms, spin-polarised): from 21 s (24 k-points, light settings) to 31 s (32 k-points, light settings) on 4 vCPUs (AMD EPYC), summing to 1.8 min.", "r²SCAN+rVV10 single point, 9 runs (spin-polarised): from 15 s (32 atoms, 12 k-points, light settings) to 61 s (32 atoms, 54 k-points) on 16 vCPUs (AMD EPYC), summing to 3.6 min.", "r²SCAN+rVV10 relaxation (16 atoms, 24 k-points, spin-polarised, 4 steps): 19 s on 16 vCPUs (AMD EPYC).", "r²SCAN+rVV10 single point with band energies, 2 runs (32 atoms, 54 k-points, spin-polarised): 94 s (bands at 10 k-points) and 2.9 min (bands at 58 k-points) on 16 vCPUs (AMD EPYC).", "Together these used 2.4 vCPU-hours."]}}